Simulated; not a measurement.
{"formula": "AgIF6", "space_group": "Fm-3m", "property": "relaxed structure and formation energy", "method": {"name": "r²SCAN", "program": "our DFT code", "known_error": "On oxides and halides in our tests, it missed measured formation enthalpies by 0.07 eV per atom and volumes by 1% on average. Its competing phases and elements may have used any of our builds. Put on one zero, their energies agreed within 0.13 meV per atom in nine of ten, but about one magnetic run in fifty ended in another state."}, "notes": ["A learned potential took the relaxation's first steps, and DFT finished it. No distortion of lower symmetry was looked for, except any that an order of spins or orbitals brings, so the crystal may be unstable against one.", "The values with spin–orbit coupling rest on a further run, with no atom moved. All the others leave it out. In our tests on six compounds, our DFT code and VASP differed by 0.01 eV per atom on average in the coupling's effect on the formation energy.", "The hull is built from a list of measured and predicted phases of these elements, in the same method. Most of those were relaxed by a learned potential and then loosely by DFT, which in a few left the potential's cell as it was.", "In our tests the cohesive energies of 22 transition metals missed by 0.4 eV per atom on average, and a compound carries its elements' errors in proportion.", "The formation energy is relative to fcc Ag, solid I₂ and F₂ molecules.", "r²SCAN puts Cu's and Ag's filled d levels too high, so such a compound's gap is typically 1 to 2 eV too narrow, and can close.", "With spin–orbit coupling a gap in r²SCAN is usually too narrow, so it needn't be nearer the real one than the gap without."], "structure": {"cell": {"a": 8.806}, "sites": [["Ag", "4a", 0, 0, 0], ["I", "4b", 0.5, 0.5, 0.5], ["F", "24e", 0.2727, 0, 0]], "relaxed_in": "r²SCAN", "before_relaxation": {"source": "a calculated one, made by putting other elements into a structure from the Materials Project or the Crystallography Open Database and relaxing it with the learned potential PET-OMat", "space_group": "Fm-3m", "cell": {"a": 8.902}, "sites": [["Ag", "4a", 0, 0, 0], ["I", "4b", 0.5, 0.5, 0.5], ["F", "24e", 0.2735, 0, 0]]}}, "values": {"formation_energy_eV_per_atom": -1.469, "energy_above_hull_meV_per_atom": 85, "cohesive_energy_eV_per_atom": 2.64, "band_gap_eV": 2.26, "gap_is_direct": false, "least_direct_gap_eV": 3.08, "density_g_per_cm3": 3.39, "volume_Å3_per_atom": 21.34, "magnetic_order": "none", "formation_energy_with_spin_orbit_eV_per_atom": -1.456, "band_gap_with_spin_orbit_eV": 2.11, "least_direct_gap_with_spin_orbit_eV": 2.58, "dimensions_of_bonding": 3, "is_polar": false, "nearest_neighbours_Å": {"I–F": 2.0, "Ag–F": 2.4}, "neighbours": {"Ag": "6 F at 2.40 Å [AgF₆ octahedron]", "I": "6 F at 2.00 Å [IF₆ octahedron]", "F": "1 I at 2.00 Å and 1 Ag at 2.40 Å (I–F–Ag 180°)"}, "lowest_mixture_of_other_formulas": [{"formula": "IF5", "space_group": "C2/c", "share_of_atoms": 0.75, "formation_energy_eV_per_atom": -1.686, "structure_is_from": "the Materials Project"}, {"formula": "AgF", "space_group": "P6_3/mmc", "share_of_atoms": 0.25, "formation_energy_eV_per_atom": -1.159, "structure_is_from": "our own calculations"}], "energy_above_that_mixture_meV_per_atom": 85}, "notes_on_the_results": {"notes": ["Through its 6 F, Ag shares corners with 6 I. Through its 6 F, I shares corners with 6 Ag.", "Another structure of this formula, one from Alexandria in space group R-3, lies 7 meV per atom below the crystal. That structure has a formation energy of −1.476 eV per atom and 17.9 Å³ per atom, and is listed with 8 atoms in its primitive cell. On its own mesh of k-points, that structure's gap is 2.8 eV in r²SCAN.", "The AgF in the mixture lies 20 meV per atom below a measured form, which is in space group Fm-3m (COD 9008598).", "No moments survive from a start with parallel spins.", "The band gap is indirect, from X to L. The least direct gap lies at a point near k = (0.86, 0.29, 0.29). Here k is in the reciprocal axes of the conventional cell."]}, "run_times": {"relaxation_and_ground_state": ["Our DFT code, r²SCAN single point, 3 runs (8 atoms): from 5 s (4×4×4 k-mesh) to 9 s (4×4×4 k-mesh, spin-polarised) on 4 vCPUs (Intel Xeon), summing to 21 s.", "Our DFT code, r²SCAN relaxation (8 atoms, 4×4×4 k-mesh, 5 steps): 12 s on 4 vCPUs (Intel Xeon).", "Our DFT code, r²SCAN single point with band energies, 3 runs (8 atoms, 4×4×4 k-mesh): from 7 s (bands at 7 k-points) to 12 s (bands at 31 k-points) on 4 vCPUs (Intel Xeon), summing to 29 s.", "Our DFT code, r²SCAN+SOC single point with band energies (8 atoms, 4×4×4 k-mesh, bands at 10 k-points): 16 s on 4 vCPUs (Intel Xeon).", "Our DFT code, r²SCAN+SOC single point with band energies (8 atoms, 4×4×4 k-mesh, with a search for the band edges over many further k-points): 9 s on 16 vCPUs (Intel Xeon).", "Together these used 7.6 vCPU-minutes."]}}